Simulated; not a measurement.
{"formula": "AgInP2Se6", "space_group": "P-31c", "property": "large polarons", "method": {"name": "r²SCAN+rVV10, by Fröhlich's model and Feynman's solution of it, from the band masses, the Born charges and the vibrations at Γ, with the response to a field in r²SCAN", "program": "dft", "known_error": "In our tests on six simple semiconductors and halides, the electrons' coupling lay within 20% of the value that follows from measurements in five (listed by Devreese, arXiv:cond-mat/0004497) and was half of it in CuCl (whose measured phonon we took from memory), and holes, edges of d or f bands and compounds of Pb, Bi or Po weren't tested."}, "notes": ["Spin–orbit coupling is left out. Where an edge is made of the levels of In or Se, other than s levels, it can change that carrier's mass severalfold, and the other values change with the mass.", "Masses are in electron masses, at the polar phonons' energy from each band edge, and α is the Fröhlich coupling. The model leaves out short-range forces, which can trap a carrier whatever its α.", "Here k is in the reciprocal vectors of the cell that is given.", "The remaining notes are on the crystal's structure and ground state.", "r²SCAN+rVV10 puts Cu's and Ag's filled d levels too high, so such a compound's gap is typically 0.6 to 1.1 eV too narrow, and can close."], "caution": "Some of these results are doubtful; see the notes after them.", "values": {"electron_frohlich_coupling": 0.611, "electron_polaron_binding_meV": 11, "electron_polaron_mass_m_e": 0.23, "hole_frohlich_coupling": 1.67, "hole_polaron_binding_meV": 30, "hole_polaron_mass_m_e": 2.1, "mean_longitudinal_polar_phonon_meV": 18}, "structure": {"cell": {"a": 6.492, "c": 13.416}, "sites": [["Ag", "2c", "1/3", "2/3", 0.25], ["In", "2a", 0, 0, 0.25], ["P", "4f", "1/3", "2/3", 0.6656], ["Se", "12i", 0.0159, 0.3373, 0.6183]], "relaxed_in": "r²SCAN+rVV10", "starting_structure": "a measured one from the Crystallography Open Database"}, "ground_state": {"method": "r²SCAN+rVV10", "program": "dft", "energy_above_hull_meV_per_atom": 0, "magnetic_order": "none"}, "notes_on_the_results": {"notes": ["ε∞ is 7.87 and ε₀ is 12.9, and 1/ε∞ − 1/ε₀, as a mean over directions, is 0.0468. The longitudinal polar modes that screen most lie between 8 and 54 meV. One mean stands for them only roughly.", "Electrons, at Γ: the conductivity mass is 0.21, and α uses ⟨√m⟩² = 0.21. Summed over the polar modes, α is 0.61, and with a mean phonon of 18 meV the length √(ħ/2mω) is 31.9 Å. The polaron is bound by 11.0 meV, and its mass is 0.23.", "Holes, at a point near k = (0.65, −0.3, 0.14): the conductivity mass is 1.4, and α uses ⟨√m⟩² = 1.7, over 2 bands. Summed over the polar modes, α is 1.67, and with a mean phonon of 18 meV the length √(ħ/2mω) is 11.3 Å. The polaron is bound by 30.1 meV, and its mass is 2.1. With the band's anisotropy, the coupling adds to the polaron's mass, to first order, as α = 2.30 would in a round band. The bands' mixing, which is left out, would make the polaron heavier. By direction and band, the masses run from about 0.34 to 44 or more, so one mass stands for them only roughly. Another valley at a point near k = (0.16, 0.16, 0.19), 0.08 eV further from the gap, is left out.", "Each band within 0.12 eV of an edge is calculated out to 0.4 Å⁻¹ from it, and interpolated smoothly between the calculated directions. The conductivity mass is from the carriers' mean squared speed in those bands, by Boltzmann's weights. Their kT is set to two fifths of the phonons' energy, so that a parabolic band's current would be carried at that energy.", "For the coupling and the range of masses, a band is taken as a parabola in each direction, which understates α and the polaron's mass where it flattens further out. Where it doesn't reach the phonons' energy, the parabola is fitted where it comes nearest to that, and is rough. In the coupling, a split-off band counts by its Boltzmann factor at 300 K, or is left out if it's over 0.04 eV away and flat in some direction. A polaron's mass is the conductivity mass times the factor that Feynman's whole solution gives for the ellipsoid that best fits its band.", "With so narrow a calculated gap, ε∞ and a light band's mass can be far off, and the polarons' values with them."]}, "run_times": {"this_property": ["r²SCAN+rVV10 finite-difference Γ-point phonons with their ground state (20 atoms, 75 k-points): 11 s on one H100 GPU.", "r²SCAN DFPT permittivity and Born charges with their ground state (20 atoms, 75 k-points, further k-points of its own for the field's response): 7.2 min on 4 vCPUs (Intel Xeon 6975P-C).", "r²SCAN+rVV10 single point with band energies, 6 runs (20 atoms, 75 k-points): from 10 s (bands at 1 k-point) to 35 s (bands at 197 k-points) on 16 vCPUs, summing to 2.0 min.", "r²SCAN+rVV10 single point with band energies, 4 runs (20 atoms, 75 k-points, bands at 19 k-points): 36 s to 1.7 min each on 4 vCPUs (Intel Xeon), summing to 3.5 min.", "Together these used 75 vCPU-minutes and 11 s of an H100."]}}